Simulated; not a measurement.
{"material": "amorphous Ti₄₉Ta₃₁Al₂₀ oxide", "nominal_atomic_percent": {"Al": 6.55, "O": 67.27, "Ta": 10.15, "Ti": 16.04}, "how_its_cells_were_made": "The learned potential PET-MAD-S 1.6 cooled 6 melts of about 100 atoms (starting temperature 3800 to 4200 K) at 84 to 93 K/ps, with its pressure corrected to DFT's, to 45% of their starting temperature, and then to 300 K in a few ps. VASP, in r²SCAN+rVV10 without spin, then relaxed each glass's atoms and volume at 0 K. Springs kept the hot anions from pairing. So fast a quench leaves more disorder than a real glass has, and the composition may really crystallise or unmix.", "cell": "Number 3 of 6. One cell's values scatter about the glass's.", "atoms_in_the_cell": {"Al": 8, "O": 69, "Ta": 10, "Ti": 16}, "structure": {"method": "A learned potential's quench, last relaxed in r²SCAN+rVV10 by our DFT code.", "cubic_cell_side_angstrom": 10.694, "positions_angstrom": {"Al": [[9.7, 1.85, 4.74], [10.44, 4.89, 5.41], [9.39, 6.68, 0.38], [4.21, 9.34, 6.4], [6.44, 6.49, 1.46], [6.09, 5.01, 3.92], [1.95, 0.2, 10.66], [8.59, 9.61, 9.83]], "O": [[7.13, 9.13, 5.79], [5.25, 4.17, 5.19], [1.92, 4.22, 1.28], [8.23, 5.26, 8.73], [4.46, 10.08, 7.98], [0.99, 8.65, 3.0], [1.87, 6.36, 2.8], [9.74, 7.95, 1.59], [2.87, 1.61, 10.18], [6.78, 8.07, 2.13], [6.23, 1.03, 6.81], [6.31, 6.69, 4.42], [3.45, 7.48, 8.98], [9.51, 0.5, 10.31], [2.58, 10.21, 3.66], [4.87, 10.21, 5.05], [9.8, 3.24, 0.87], [0.51, 0.97, 7.05], [6.17, 6.3, 7.75], [3.95, 2.65, 7.67], [5.28, 9.47, 10.62], [0.72, 1.42, 4.28], [0.65, 6.54, 5.01], [3.65, 7.1, 1.38], [5.87, 6.71, 10.51], [0.43, 2.65, 9.59], [4.52, 9.46, 2.57], [5.28, 0.99, 1.82], [8.65, 7.65, 6.97], [8.99, 7.84, 9.75], [3.36, 7.5, 4.39], [8.61, 0.58, 5.42], [9.69, 5.23, 3.79], [9.52, 10.04, 8.1], [7.87, 9.82, 0.81], [8.82, 2.36, 8.1], [4.31, 3.64, 0.67], [9.38, 2.43, 3.07], [3.06, 5.76, 6.52], [2.49, 9.37, 6.43], [5.54, 1.75, 9.78], [5.79, 1.69, 4.39], [9.14, 7.93, 3.96], [8.05, 5.8, 1.22], [1.31, 4.11, 5.08], [7.78, 5.4, 5.94], [10.5, 5.81, 9.85], [5.31, 5.43, 2.35], [3.24, 4.48, 3.65], [7.63, 1.78, 1.22], [0.92, 0.65, 1.38], [10.55, 9.43, 5.76], [3.02, 1.93, 2.79], [6.55, 3.5, 7.33], [7.17, 9.93, 8.8], [2.65, 9.36, 0.46], [10.45, 5.6, 1.54], [1.15, 10.47, 9.16], [2.12, 4.35, 9.42], [6.83, 3.97, 10.55], [10.15, 5.26, 7.14], [0.54, 7.89, 7.95], [7.3, 4.04, 3.09], [9.63, 10.55, 2.75], [9.46, 3.32, 5.69], [4.93, 7.77, 6.53], [7.1, 10.28, 3.28], [3.46, 1.85, 5.27], [4.66, 4.87, 8.94]], "Ta": [[4.23, 0.6, 3.47], [0.98, 9.7, 7.36], [0.56, 4.26, 0.01], [6.85, 7.15, 6.11], [5.96, 2.56, 0.69], [3.54, 3.19, 9.48], [8.34, 4.08, 7.22], [10.66, 6.89, 3.06], [5.19, 2.62, 6.22], [10.25, 1.32, 8.65]], "Ti": [[2.39, 5.89, 4.82], [3.92, 8.21, 10.59], [2.92, 8.31, 2.9], [0.84, 10.61, 3.03], [4.21, 6.4, 7.75], [8.45, 8.93, 2.63], [6.1, 9.83, 1.49], [9.33, 1.31, 1.44], [2.22, 2.68, 4.28], [6.77, 0.17, 4.97], [8.91, 4.26, 2.37], [5.83, 0.3, 8.52], [8.93, 9.51, 6.42], [9.86, 6.78, 8.22], [6.42, 5.38, 9.41], [3.38, 5.17, 1.98]]}}, "density": {"method": "The volume that VASP's r²SCAN+rVV10 gave after the learned potential's quench.", "known_error": "It was 4% from the measured density (root mean square) in 45 oxide glasses and dense films.", "g_per_cm3": 5.29}, "thermal_conductivity": {"method": "Calculated by the harmonic theory of Allen and Feldman, in r²SCAN+rVV10 without spin, by our plane-wave PAW DFT code. That relaxed the cell's atoms again at its volume, to 0.003 eV/Å, and found its force constants by perturbation theory, at 500 eV and Γ. They were interpolated to 4×4×4 wavevectors, with the long-ranged forces of the Born charges. A mode's diffusivity sums its couplings to the others by the heat flux, and we gave that sum's delta function a Gaussian's standard deviation of 1.2 meV, which is four spacings of the lower half of the modes. The modes have Bose–Einstein statistics, and the structure is frozen at every temperature. Anharmonicity, the long free paths of sound waves, any electrons' heat and a film's interfaces are left out.", "known_error": "It usually reads low, and it failed its check on films. For about 55 bulk oxide glasses at room temperature, it gave a median 0.8 of the measured value, and 0.65 to 1.1 for eight in ten. About a quarter of those were measured as diffusivities, which we multiplied by our own heat capacities. For 19 oxide and nitride films the median was 0.8 too, but that range was 0.5 to 1.6, and it predicted the changes between one laboratory's films no better than assuming none. In–Zn and In–Ga–Zn oxides read 0.45 to 0.75, and no oxide of Hf or Zr could be checked. Other temperatures are nearly unchecked, and the cold values can be much lower still, as Si₃N₄'s was at 100 K.", "at_300_k_w_per_m_k": 0.943, "along_x_y_and_z_at_300_k_w_per_m_k": [0.989, 0.963, 0.876], "by_temperature_w_per_m_k": {"100 K": 0.417, "150 K": 0.61, "200 K": 0.755, "250 K": 0.863, "300 K": 0.943, "400 K": 1.05, "500 K": 1.11, "600 K": 1.14}}, "dielectric_response": {"method": "Perturbation theory in r²SCAN+rVV10 by our DFT code, on a shifted 2×2×2 mesh, with the ions' part from the harmonic modes at Γ. One soft mode can dominate that part in a cell.", "known_error": "These weren't themselves checked against measurements. In 356 oxide cells both constants were a median 2% above those of a method in VASP, whose static constant erred by about 25% against measured oxides. That one was 1.6 to 1.8 times too high for five of nine films with much La or Zr, and only 0.4 to 0.6 of the four highest measured constants, those of Nb₂O₅, SrTa₂O₆, LaLuO₃ and a bismuth borate.", "electronic_dielectric_constant": 4.56, "static_dielectric_constant": 20.4, "mean_born_charges_e": {"Al": 3.34, "O": -2.41, "Ta": 6.12, "Ti": 4.88}}, "run_times": ["r²SCAN+rVV10 relaxation, perturbation theory with a field and Allen–Feldman sums in our DFT code (103 atoms): 516 s on 16 vCPUs (AMD EPYC)."]}